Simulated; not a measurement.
{"formula": "Ba4AgSbI2", "space_group": "P2/m", "property": "band gap", "method": {"name": "HSE06, without phonons or spin–orbit coupling", "program": "dft", "known_error": "In our tests HSE06 left no gap in two magnets that are measured to have one of about 1 eV or more."}, "notes": ["The calculation keeps the crystal's symmetry, so it could miss a gap that needs orbitals or charges to order, or atoms to pair.", "The remaining notes are on the crystal's structure and ground state.", "r²SCAN+rVV10 can give a metal moments that are too large, or that the real one lacks, and can choose the wrong order."], "caution": "The crystal's structure or ground state is in some doubt; see the notes after the results.", "structure": {"cell": {"a": 8.414, "b": 4.92, "c": 8.846, "beta": 108.42}, "sites": [["Ba", "2m", 0.255, 0, 0.7765], ["Ba", "2n", 0.2393, 0.5, 0.2267], ["Ag", "1a", 0, 0, 0], ["Sb", "1e", 0.5, 0.5, 0], ["I", "1f", 0, 0.5, 0.5], ["I", "1g", 0.5, 0, 0.5]], "relaxed_in": "r²SCAN+rVV10", "starting_structure": "a calculated one from the Alexandria database"}, "values": {"band_gap_eV": 0.0, "sizes_of_the_largest_moments_within_atomic_spheres_μB": {"Ag": 0.14, "Ba": 0.12}}, "ground_state": {"method": "r²SCAN+rVV10", "program": "dft", "energy_above_hull_meV_per_atom": 66, "band_gap_eV": 0.0, "band_gap_with_spin_orbit_eV": 0.0, "magnetic_order": "ferromagnetic", "kind_of_order_is_decided_in_this_method": false}, "notes_on_the_results": {"notes": ["It isn't counted as a half-metal in HSE06: the minority spin has a gap of 1.47 eV, but the Fermi level lies at or beyond its upper edge.", "The remaining notes are on the crystal's structure and ground state.", "The magnetic order is undecided, since a rougher run with opposed spins, which are slight within the atomic spheres, ended near or below parallel spins and wasn't followed up."]}, "run_times": {"this_property": ["HSE06 single point with band energies (8 atoms, 50 k-points, bands at 14 k-points, spin-polarised): 94 s on 16 vCPUs (Intel Xeon).", "PBEsol+U single point (8 atoms, 9 k-points, spin-polarised): 9 s on 4 vCPUs (Intel Xeon).", "HSE06 single point (8 atoms, 50 k-points, spin-polarised): 82 s on 16 vCPUs (Intel Xeon).", "Together these used 48 vCPU-minutes."]}}